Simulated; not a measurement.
{"material": "amorphous SiO₂/largely crystalline HfO₂ with an oxide layer of 50% Ca and 50% Mg", "family": "dipole layers between amorphous silica and largely crystalline hafnia", "design": {"dopant": "Mg", "codopant": "Ca", "share": 50}, "added_cations_1e14_per_cm2": {"Ca": 3.63, "Mg": 3.63}, "method": "Learned potentials made this structure. NEP89 quenched the two films, and PET-MAD relaxed them, and then, with every mass set to 25 u, melted the middle of the stack at 5000 K, held it at 3200 K for 4.5 ps, cooled it to 1400 K in 9 ps and then to 100 K, and relaxed it. r²SCAN at 500 eV (PAW, Γ point, dipole correction) then relaxed it for up to 12 steps, towards 0.12 eV/Å. Atoms tagged 0 stayed where the potentials put them, and those tagged 2 moved as one body. The undoped stacks' and crystalline oxides' values were calculated beforehand in the DFT code, with the same PAW files. A threshold shift is the vacuum step of a blank, which is the same stack with a layer of HfO₂, less this stack's.", "check_against_measurements": "This method missed its check: for six elements, differences between mean shifts were 0.32 V off, where 0.25 was allowed and predicting no change gives 0.44. That supports a large change's direction, and not its size. The other quantities are unchecked. No measured shift was compared for Ca.", "limits": "There is no silicon channel, gate metal or fixed charge, and the layer was put at the interface by hand. The potentials have no explicit long-range electrostatics. PET-MAD's energies favour large dipoles more than r²SCAN's do, so it probably exaggerates differences between layers. The slab's free faces can set its gap. The melt's height is fixed by an assumed volume for each oxide, which the added thickness mostly repeats.", "note": "This is one small glass. Its step scatters from glass to glass by 0.6 to 1.2 V, depending on the layer, so only the mean of many is a prediction. A state's shares are as the DFT code divides it among the atoms, and another division would give other shares.", "zero_of_the_shifts": "The blank only adds HfO₂ to HfO₂, which should shift nothing, yet its vacuum step lies 0.26 ± 0.05 V from that of the stack with no layer, for an unknown cause. So the zero of these shifts is unsure by about that much, and those from the blank were mostly more negative than the measured ones.", "threshold_shift_of_all_cells_V": {"mean": -0.598, "standard_error": 0.076, "cells": 128, "mean_from_the_stack_with_no_layer": -0.333}, "r2SCAN": {"vacuum_step_hafnia_less_silica_eV": -0.356, "slab_gap_eV": 3.929, "highest_filled_state_shares": {"O": 0.95, "Si": 0.01, "Hf": 0.03, "Mg": 0.0, "Ca": 0.01}, "lowest_empty_state_shares": {"O": 0.39, "Si": 0.0, "Hf": 0.61, "Mg": 0.0, "Ca": 0.0}, "threshold_shift_V": -1.288, "largest_force_left_eV_per_angstrom": 0.061, "dopants": {"Ca": {"effective_coordination_number": 5.5, "oxygen_bond_angstrom": 2.371, "share_of_its_oxygens_on_Si": 0.81, "share_of_its_oxygens_on_Hf": 0.43}, "Mg": {"effective_coordination_number": 3.61, "oxygen_bond_angstrom": 1.977, "share_of_its_oxygens_on_Si": 0.62, "share_of_its_oxygens_on_Hf": 0.38}}, "Si_O_Si_bridges": 40, "oxygens_on_one_Si": 16, "O_O_bonds": 0}, "structure_from_the_learned_potentials": {"cell_angstrom": [10.5, 10.5, 28.0], "elements": "O Si Si O O Si Si O O Si O O Si O O O O O Si O O O O O O O O O Si O O Si O O O Si Si O O O Si O O O Si O O Si O O Si Si Si O Si O O O O Si O O Si Si Si O Si Si O O O O O O Hf O Hf Hf O O O O Hf Hf O Hf O O O O O O Hf Hf O O Hf Hf O O Hf O O Hf Hf O O O O Hf Hf O O Hf O O Hf O O O O O Hf O O Hf O Hf O Hf O O O O Hf O O O Hf O O O O Hf O Mg O Ca O Mg O O Ca O O Mg Mg O Ca Ca", "tags": "0111010000010110100011110101010100000000111101111010001110010101110110011122112221212211122212112211221222211112112111221212121112222212112211211111111111111111", "positions_angstrom": [[0.079, 10.281, 7.567], [9.256, 2.873, 10.979], [7.902, 5.673, 10.73], [5.871, 0.456, 10.869], [1.404, 2.57, 7.363], [7.316, 3.501, 8.919], [5.028, 10.358, 6.931], [2.867, 2.865, 5.253], [10.083, 4.404, 7.586], [9.795, 4.608, 5.975], [2.537, 8.238, 8.335], [8.784, 2.997, 9.398], [1.362, 2.436, 5.742], [0.546, 8.536, 10.251], [8.157, 1.834, 11.635], [9.0, 10.304, 5.408], [3.353, 0.958, 9.86], [5.268, 10.115, 8.51], [1.043, 3.939, 8.163], [8.203, 4.44, 5.624], [8.958, 8.979, 12.075], [8.773, 4.433, 11.457], [5.705, 2.511, 12.487], [1.429, 6.243, 9.913], [4.459, 1.349, 6.628], [2.315, 2.068, 13.15], [0.972, 0.906, 5.351], [4.115, 9.068, 10.812], [0.024, 10.211, 5.929], [2.505, 4.23, 11.621], [4.045, 9.175, 6.398], [8.381, 8.793, 13.676], [6.815, 3.069, 7.407], [0.403, 8.743, 5.408], [2.076, 5.134, 7.768], [9.358, 0.05, 8.619], [3.682, 5.298, 7.99], [0.218, 3.483, 5.214], [10.279, 6.094, 5.525], [7.656, 1.917, 5.288], [2.668, 5.67, 10.813], [4.197, 0.312, 14.157], [8.968, 6.879, 10.411], [9.023, 7.422, 14.234], [0.621, 7.326, 6.148], [3.84, 5.243, 9.651], [0.144, 2.709, 11.815], [4.59, 10.363, 10.004], [6.857, 6.138, 11.837], [2.228, 7.192, 5.938], [2.563, 0.53, 13.965], [4.264, 2.882, 6.099], [7.805, 0.562, 6.153], [8.265, 0.832, 7.698], [1.441, 3.337, 12.594], [6.26, 2.788, 9.963], [7.281, 5.094, 9.303], [6.435, 10.212, 6.149], [4.238, 3.925, 7.356], [0.977, 4.988, 15.102], [4.31, 6.599, 7.236], [9.544, 9.123, 17.106], [3.308, 7.849, 6.946], [6.574, 1.835, 11.326], [1.169, 7.584, 9.022], [10.14, 0.889, 9.745], [7.058, 3.302, 5.836], [9.349, 8.443, 10.612], [2.138, 5.899, 17.958], [5.545, 3.432, 5.219], [0.199, 7.421, 7.733], [1.275, 3.377, 9.61], [8.942, 9.986, 14.651], [2.035, 3.964, 15.779], [4.175, 3.834, 21.26], [0.293, 3.836, 22.734], [5.675, 9.159, 18.559], [3.238, 7.272, 16.757], [5.591, 5.588, 20.777], [3.061, 5.583, 20.972], [2.735, 0.332, 22.782], [4.358, 9.381, 16.977], [6.839, 2.083, 22.36], [0.398, 5.4, 18.725], [8.312, 5.584, 20.972], [6.84, 9.082, 22.36], [4.428, 3.932, 19.156], [1.414, 0.583, 18.324], [7.127, 5.851, 16.947], [7.984, 7.332, 22.784], [5.544, 3.836, 22.732], [5.588, 2.086, 20.774], [5.536, 2.037, 18.626], [1.59, 9.081, 22.362], [9.908, 7.411, 19.125], [9.134, 2.007, 17.022], [1.59, 5.582, 22.362], [4.176, 7.334, 21.261], [6.936, 8.847, 16.708], [1.44, 3.509, 18.512], [1.59, 2.083, 22.36], [0.294, 0.336, 22.733], [7.328, 3.699, 15.071], [9.427, 3.834, 21.26], [9.426, 7.335, 21.26], [0.293, 7.338, 22.736], [0.339, 2.087, 20.776], [1.902, 9.831, 13.08], [9.552, 0.29, 19.195], [5.38, 9.454, 15.164], [5.765, 5.609, 18.477], [3.062, 9.082, 20.972], [4.083, 2.151, 17.217], [8.302, 4.046, 16.737], [7.985, 0.332, 22.783], [1.51, 6.522, 15.368], [8.346, 7.394, 17.541], [6.822, 0.484, 18.184], [2.734, 7.33, 22.784], [3.061, 2.085, 20.971], [9.517, 5.724, 17.371], [8.311, 9.084, 20.972], [3.092, 3.966, 17.441], [2.736, 3.833, 22.786], [4.428, 5.477, 16.953], [9.425, 0.334, 21.259], [4.442, 0.278, 19.193], [8.157, 0.202, 16.527], [7.002, 7.445, 18.975], [4.175, 0.334, 21.259], [5.543, 0.338, 22.733], [0.341, 5.588, 20.778], [8.312, 2.085, 20.97], [5.543, 7.337, 22.735], [0.419, 9.292, 18.619], [0.34, 9.087, 20.776], [6.779, 3.606, 18.133], [4.452, 7.379, 18.784], [6.84, 5.582, 22.362], [5.59, 9.087, 20.777], [4.248, 7.791, 14.964], [9.536, 3.815, 19.154], [7.986, 3.832, 22.784], [0.009, 2.02, 18.622], [6.593, 0.72, 15.418], [6.138, 2.296, 14.403], [1.912, 0.414, 15.431], [4.063, 2.918, 10.75], [3.089, 6.822, 11.814], [2.376, 8.701, 11.64], [9.916, 4.53, 15.355], [1.782, 8.578, 17.313], [5.214, 7.546, 12.41], [0.982, 4.577, 13.493], [8.703, 9.246, 9.346], [1.448, 1.425, 9.336], [2.962, 0.375, 17.15], [6.726, 8.799, 13.665], [0.6, 8.807, 15.125], [8.46, 5.264, 13.736]]}, "structure_after_r2SCAN": {"cell_angstrom": [10.5, 10.5, 28.0], "elements": "O Si Si O O Si Si O O Si O O Si O O O O O Si O O O O O O O O O Si O O Si O O O Si Si O O O Si O O O Si O O Si O O Si Si Si O Si O O O O Si O O Si Si Si O Si Si O O O O O O Hf O Hf Hf O O O O Hf Hf O Hf O O O O O O Hf Hf O O Hf Hf O O Hf O O Hf Hf O O O O Hf Hf O O Hf O O Hf O O O O O Hf O O Hf O Hf O Hf O O O O Hf O O O Hf O O O O Hf O Mg O Ca O Mg O O Ca O O Mg Mg O Ca Ca", "tags": "0111010000010110100011110101010100000000111101111010001110010101110110011122112221212211122212112211221222211112112111221212121112222212112211211111111111111111", "positions_angstrom": [[0.079, 10.281, 7.567], [8.976, 3.066, 11.008], [7.76, 5.845, 10.553], [5.663, 0.683, 10.865], [1.404, 2.57, 7.363], [7.218, 3.592, 8.886], [5.028, 10.358, 6.931], [2.867, 2.865, 5.253], [10.083, 4.404, 7.586], [9.795, 4.608, 5.975], [2.537, 8.238, 8.335], [8.665, 3.067, 9.402], [1.362, 2.436, 5.742], [0.518, 8.587, 10.201], [7.911, 2.012, 11.654], [9.0, 10.304, 5.408], [3.247, 0.97, 9.696], [5.268, 10.115, 8.51], [1.043, 3.939, 8.163], [8.203, 4.44, 5.624], [8.963, 8.932, 12.009], [8.462, 4.596, 11.395], [5.435, 2.892, 12.317], [1.376, 6.273, 9.857], [4.459, 1.349, 6.628], [2.067, 2.438, 12.842], [0.972, 0.906, 5.351], [4.046, 9.186, 10.791], [0.024, 10.211, 5.929], [2.471, 4.464, 11.555], [4.045, 9.175, 6.398], [8.138, 9.212, 13.46], [6.815, 3.069, 7.407], [0.403, 8.743, 5.408], [2.076, 5.134, 7.768], [9.358, 0.05, 8.619], [3.682, 5.298, 7.99], [0.218, 3.483, 5.214], [10.279, 6.094, 5.525], [7.656, 1.917, 5.288], [2.664, 5.853, 10.748], [3.92, 0.752, 13.638], [8.983, 6.897, 10.279], [8.531, 7.952, 14.425], [0.621, 7.326, 6.148], [3.844, 5.364, 9.629], [-0.082, 2.949, 11.666], [4.508, 10.452, 9.95], [6.765, 6.467, 11.616], [2.228, 7.192, 5.938], [2.301, 0.955, 13.596], [4.264, 2.882, 6.099], [7.805, 0.562, 6.153], [8.265, 0.832, 7.698], [1.197, 3.714, 12.324], [6.098, 2.951, 9.875], [7.198, 5.213, 9.137], [6.435, 10.212, 6.149], [4.238, 3.925, 7.356], [0.83, 5.56, 14.523], [4.31, 6.599, 7.236], [9.334, 9.791, 16.534], [3.308, 7.849, 6.946], [6.339, 2.075, 11.291], [1.158, 7.627, 9.005], [10.096, 0.868, 9.754], [7.058, 3.302, 5.836], [9.34, 8.458, 10.524], [1.951, 6.488, 17.294], [5.545, 3.432, 5.219], [0.199, 7.421, 7.733], [1.376, 3.358, 9.593], [8.726, 10.547, 14.155], [2.078, 4.633, 14.987], [3.91, 4.485, 20.614], [0.028, 4.488, 22.089], [5.491, 9.78, 17.967], [3.089, 7.922, 16.248], [5.326, 6.24, 20.131], [2.796, 6.235, 20.326], [2.47, 0.984, 22.137], [4.137, 9.953, 16.411], [6.574, 2.734, 21.715], [0.199, 6.056, 18.08], [8.047, 6.236, 20.326], [6.575, 9.734, 21.715], [4.17, 4.547, 18.515], [1.227, 1.187, 17.818], [6.935, 6.404, 16.392], [7.719, 7.984, 22.138], [5.279, 4.488, 22.086], [5.323, 2.738, 20.129], [5.33, 2.681, 18.023], [1.325, 9.733, 21.716], [9.666, 8.042, 18.489], [8.933, 2.597, 16.463], [1.325, 6.234, 21.717], [3.911, 7.985, 20.616], [6.7, 9.508, 16.142], [1.223, 4.134, 17.753], [1.324, 2.734, 21.714], [0.029, 0.988, 22.088], [7.207, 4.286, 14.677], [9.162, 4.485, 20.614], [9.161, 7.987, 20.615], [0.028, 7.99, 22.091], [0.074, 2.739, 20.131], [1.607, 10.228, 12.774], [9.308, 0.935, 18.561], [5.184, 10.056, 14.625], [5.577, 6.248, 17.891], [2.797, 9.734, 20.326], [3.988, 2.816, 16.492], [8.186, 4.647, 16.356], [7.72, 0.984, 22.137], [1.213, 7.133, 14.693], [8.139, 8.016, 16.781], [6.602, 1.11, 17.648], [2.469, 7.982, 22.139], [2.796, 2.737, 20.325], [9.34, 6.394, 16.736], [8.046, 9.736, 20.326], [2.927, 4.605, 16.777], [2.471, 4.484, 22.14], [4.267, 6.127, 16.352], [9.16, 0.986, 20.613], [4.165, 0.947, 18.528], [7.951, 0.839, 16.013], [6.762, 8.08, 18.287], [3.91, 0.986, 20.614], [5.278, 0.989, 22.087], [0.076, 6.24, 20.132], [8.047, 2.736, 20.325], [5.278, 7.988, 22.09], [0.184, 9.912, 18.038], [0.075, 9.738, 20.13], [6.593, 4.24, 17.671], [4.192, 8.014, 18.201], [6.575, 6.234, 21.716], [5.325, 9.738, 20.132], [4.075, 8.34, 14.423], [9.322, 4.466, 18.467], [7.721, 4.484, 22.139], [-0.154, 2.627, 18.006], [6.362, 1.313, 14.902], [5.847, 3.014, 14.201], [1.7, 0.916, 15.075], [3.781, 2.962, 10.637], [3.01, 7.026, 11.727], [2.312, 8.886, 11.644], [9.897, 4.93, 15.011], [1.546, 9.122, 16.789], [5.084, 7.719, 12.332], [0.586, 5.094, 12.926], [8.656, 9.241, 9.279], [1.364, 1.399, 9.3], [2.84, 1.003, 16.729], [6.531, 9.283, 13.216], [0.384, 9.401, 14.698], [8.376, 5.771, 13.465]]}, "run_times": ["melt and quench of 2 cells with the learned potential PET-MAD, 64 runs (160 atoms): 2,110 to 10,808 s each on 4 vCPUs (AMD EPYC, Intel Xeon).", "r²SCAN relaxation, 128 runs (160 atoms): 82 to 822 s each on 16 vCPUs (AMD EPYC, Intel Xeon).", "HSE06 single point, 4 runs (160 atoms): 378 to 899 s each on 16 vCPUs (AMD EPYC, Intel Xeon)."]}